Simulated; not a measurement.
{"formula": "MgNb2O6", "space_group": "Pbcn", "property": "a calculation that gave no result", "of": {"calculation": "a search for hops corrected in HSE06", "settings": {"ion": "O", "by": "vacancy", "directions": 1}}, "method": {"name": "a search for hops corrected in HSE06, for the crystal as relaxed in r²SCAN", "program": "dft"}, "notes": ["The remaining notes are on the crystal's structure and ground state.", "In a wide-gap oxide of Ti, V, Nb, Ta, Mo or W, the gap in r²SCAN is typically 0 to 15% below the measured edge of absorption, by our tests."], "structure": {"cell": {"a": 14.218, "b": 5.716, "c": 5.028}, "sites": [["Mg", "4c", 0, 0.1655, 0.25], ["Nb", "8d", 0.1597, 0.3161, 0.748], ["O", "8d", 0.0793, 0.1154, 0.5904], ["O", "8d", 0.0958, 0.3948, 0.0714], ["O", "8d", 0.2444, 0.375, 0.4202]], "relaxed_in": "r²SCAN", "starting_structure": "a measured one from the Crystallography Open Database"}, "ground_state": {"method": "r²SCAN", "program": "dft", "energy_above_hull_meV_per_atom": 0, "magnetic_order": "none"}, "notes_on_the_results": {"notes": ["No barrier is given for O by vacancies, since HSE06's saddle wasn't reached in 10 steps. The search ran in the learned potential PET-OMat, in a supercell of 72 atoms that repeats every 7.6 Å, with the crystal's lattice held. The vacancy is made by removing O²⁻, against a uniform background charge. The lattice is r²SCAN's, and HSE06's own could give another barrier. r²SCAN by the DFT code ran first, and put the saddle that seems to limit the path at 1.05 eV, with no correction for the cell's size. That isn't HSE06's value. As the potential relaxes it in this supercell, without DFT, the vacancy is lowest at O1. It is 0.14 eV higher at O2 and 0.24 eV higher at O3. In HSE06, O1 is the lowest, and O2 is 0.22 eV higher and O3 is 0.37 eV higher. Energies are counted from the vacancy's lowest form, and the potential's values, in the same supercell, are in brackets. Those values and all of the potential's other figures below come from structures that the potential relaxed and DFT didn't. The vacancy's hops calculated in HSE06 are one from O1 to O2, of 2.81 Å, with its saddle at 0.92 eV (1.12); one from O2 to O2, of 2.79 Å in the bc plane, at 1.05 eV (1.13); one from O1 to O2, of 2.91 Å, at 1.10 eV (1.29); one from O3 to O3, of 2.89 Å along ⟨012⟩, at 1.64 eV (1.41); one from O1 to O1, of 2.84 Å along ⟨012⟩, at 1.97 eV (1.21). DFT's steps broke off before they had settled the saddle at 1.64 eV, so that energy is only the last step's, and is no result. The potential's own energies, on structures that it relaxed and DFT didn't, give 1.13 eV in this supercell. Taken as they stand, DFT's give a path along c at 1.05 eV. That figure comes from a run that broke down, so it is no result. Within one search, any second potential only recalculates the energies, with no atom moved, and its figures aren't given here."]}, "run_times": {"this_calculation": ["HSE06 single point, 30 runs: from 18 s (36 atoms, 8 k-points) to 57 s (71 atoms, 1 k-point, charged cell) on 16 vCPUs (AMD EPYC), summing to 19 min.", "r²SCAN single point, 34 runs: from 13 s (36 atoms, 8 k-points) to 26 s (71 atoms, 1 k-point, charged cell) on 4 vCPUs (AMD EPYC), summing to 9.7 min.", "The learned potential PET-MAD, relaxations and nudged elastic bands for a vacancy's hops, then single points of the smaller cell in PET-OMat (71 atoms, at least 15 paths, minima and saddles relaxed again with 287 atoms): 27 min on 16 vCPUs (AMD EPYC).", "The learned potential PET-OMat, relaxations and nudged elastic bands for a vacancy's hops, then single points of the smaller cell in PET-MAD (71 atoms, at least 17 paths, minima and saddles relaxed again with 287 atoms): 24 min on 16 vCPUs (AMD EPYC).", "The learned potential PET-OMat, finite-difference Hessian to precondition DFT's steps, 8 runs (71 atoms): 50 to 76 s each on 4 vCPUs, summing to 8.0 min.", "Together these used 20 vCPU-hours."]}}